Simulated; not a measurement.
{"formula": "Ba2GeP2", "space_group": "P2_1/c", "property": "electric field gradients and quadrupole couplings", "method": {"name": "r²SCAN+rVV10", "program": "dft", "known_error": "In our tests on 74 crystals, 83 quadrupole couplings of various elements lay typically 10% from the measured ones, and within 25% four times in five, though small ones can be far off."}, "notes": ["The gradients are for atoms at rest. Vzz is the tensor's principal value of largest size. A coupling is the size of eQVzz/h, for the isotope's tabulated quadrupole moment Q (Stone, IAEA, INDC(NDS)-0833, 2021). A site's number counts its element's sites in the structure's order."], "caution": "The crystal's structure or ground state is in some doubt; see the notes after the results.", "values": {"sites": {"Ba1": {"Vzz_1e21_V_per_m2": -2.85, "asymmetry": 0.45, "Vzz_axis": "at 83° to its shortest bond (to P)", "isotope": "137Ba", "quadrupole_coupling_size_MHz": 16.3, "highest_NQR_line_MHz": 8.4}, "Ba2": {"Vzz_1e21_V_per_m2": 5.3, "asymmetry": 0.6, "Vzz_axis": "at 22° to its shortest bond (to P)", "isotope": "137Ba", "quadrupole_coupling_size_MHz": 30.2, "highest_NQR_line_MHz": 16.0}, "Ge": {"Vzz_1e21_V_per_m2": 10.2, "asymmetry": 0.36, "isotope": "73Ge", "quadrupole_coupling_size_MHz": 48.5, "highest_NQR_line_MHz": 7.99}, "P1": {"Vzz_1e21_V_per_m2": 8.26, "asymmetry": 0.29}, "P2": {"Vzz_1e21_V_per_m2": 7.21, "asymmetry": 0.36}}}, "structure": {"cell": {"a": 8.56, "b": 9.533, "c": 7.495, "beta": 105.97}, "sites": [["Ba", "4e", 0.0075, 0.1428, 0.261], ["Ba", "4e", 0.4805, 0.6628, 0.0994], ["Ge", "4e", 0.357, 0.0296, 0.9738], ["P", "4e", 0.2368, 0.5989, 0.6581], ["P", "4e", 0.2447, 0.096, 0.6727]], "relaxed_in": "r²SCAN+rVV10", "starting_structure": "a calculated one from the Materials Project"}, "ground_state": {"method": "r²SCAN+rVV10", "program": "dft", "energy_above_hull_meV_per_atom": 0, "magnetic_order": "none"}, "notes_on_the_results": {"notes": ["The remaining notes are on the crystal's structure and ground state.", "At its size, the gap in r²SCAN+rVV10 is typically 20 to 40% too narrow, by our tests, and can be under half the real one."]}, "run_times": {"this_property": ["r²SCAN+rVV10 single point with electric field gradients (20 atoms, 72 k-points): 16 s on 16 vCPUs (Intel Xeon)."]}}